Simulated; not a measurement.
{"formula": "Te2Se", "space_group": "R3m", "property": "quasiparticle band gap", "method": {"name": "G₀W₀ from r²SCAN, without phonons or spin–orbit coupling, but for the values that name the coupling", "program": "dft", "known_error": "In our tests on 16 semiconductors with heavy atoms, none an oxide, G₀W₀ from r²SCAN missed the measured band gap by 0.2 eV on average without spin–orbit coupling, and by 0.13 with it."}, "notes": ["For the gap with spin–orbit coupling, each band edge is moved as the coupling moves it in r²SCAN.", "The DFT code gives the quasiparticle levels, and our own scripts extrapolate them in plane waves and k-points and interpolate them onto a denser mesh of k-points.", "Coordinates of k are in the reciprocal axes of the conventional cell."], "values": {"band_gap_eV": 0.74, "gap_type": "indirect", "valence_top_at": "near k = (0.18, 0.18, 0)", "conduction_bottom_at": "zone-boundary point k = (0, 0, 1.5)", "least_direct_gap_eV": 0.9, "least_direct_gap_at": "zone-boundary point k = (0, 0, 1.5)", "numerical_error_eV": 0.07, "quasiparticle_weight_at_valence_top": 0.74, "quasiparticle_weight_at_conduction_bottom": 0.77, "gap_between_the_same_states_in_r²SCAN_eV": 0.63, "gap_between_the_same_states_with_bare_exchange_eV": 4.1, "band_gap_with_spin_orbit_eV": 0.44, "least_direct_gap_with_spin_orbit_eV": 0.55}, "structure": {"cell": {"a": 4.064, "c": 19.471}, "sites": [["Te", "3a", 0, 0, 0], ["Te", "3a", 0, 0, 0.237], ["Se", "3a", 0, 0, 0.4878]], "relaxed_in": "r²SCAN+rVV10", "starting_structure": "a calculated one from the Open Quantum Materials Database"}, "ground_state": {"method": "r²SCAN+rVV10", "program": "dft", "energy_above_hull_meV_per_atom": 61, "band_gap_eV": 0.6, "band_gap_with_spin_orbit_eV": 0.32, "magnetic_order": "none"}, "notes_on_the_results": {"notes": ["G₀W₀ starts from r²SCAN without rVV10, whose gap on this structure is 0.61 eV.", "In r²SCAN+rVV10 the conduction-band bottom lies elsewhere, at a point near k = (0, 0.18, 0.47). G₀W₀ puts the band there 0.05 eV above its own bottom.", "On 196 k-points, with the screening and the empty bands cut off at 100 eV, G₀W₀'s gap is an unconverged 0.70 eV. Extrapolating the mesh, from 128 and 196 points, changes that by +0.04 eV. Extrapolating the basis, by runs with harder PAW files and cutoffs of up to 400 eV on a coarser mesh, and by a remainder that is fitted to higher cutoffs in small cells, changes it by +0.01 eV. An edge lies between the mesh's points, where the correction is interpolated. The numerical error is about ±0.07 eV, mostly from the basis.", "The remaining notes are on the crystal's structure and ground state.", "The crystal lies 61 meV per atom above another structure of this formula, one from our own calculations in space group C2, whose strongest bonds, judged by their lengths, form chains."]}, "run_times": {"this_property": ["G₀W₀@r²SCAN quasiparticle energies with their ground state, 5 runs (3 atoms): from 8 s (4 k-points, 235 bands, 100 eV screening cutoff) to 59 s (128 k-points, 235 bands, 100 eV screening cutoff) on 4 vCPUs (Intel Xeon), summing to 2.4 min.", "G₀W₀@r²SCAN quasiparticle energies with their ground state (3 atoms, 196 k-points, 235 bands, 100 eV screening cutoff): 12 s on 16 vCPUs (AMD EPYC).", "r²SCAN+rVV10 single point with band energies, 2 runs (3 atoms, 256 k-points): 10 s (bands at 42 k-points) and 12 s (bands at 4 k-points) on 4 vCPUs (Intel Xeon).", "r²SCAN single point, 2 runs (3 atoms): 3 s (108 k-points) and 8 s (500 k-points) on 4 vCPUs (AMD EPYC).", "r²SCAN single point with band energies, 3 runs (3 atoms, 256 k-points): from 7 s (bands at 152 k-points) to 9 s (bands at 69 k-points) on 4 vCPUs (AMD EPYC), summing to 23 s.", "r²SCAN+SOC single point with band energies (3 atoms, 196 k-points, with a search for the band edges over many further k-points): 27 s on 4 vCPUs (Intel Xeon).", "r²SCAN single point with band energies (3 atoms, 256 k-points, bands at 4 k-points): 11 s on 4 vCPUs (Intel Xeon).", "Together these used 19 vCPU-minutes."]}}